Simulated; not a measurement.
{"formula": "Ba6Ge2I3Cl", "space_group": "C2/m", "property": "relaxed structure and formation energy", "method": {"name": "r²SCAN+rVV10", "program": "dft"}, "notes": ["A learned potential took the relaxation's first steps, and DFT finished it. No distortion of lower symmetry was looked for, except any that an order of spins or orbitals brings, so the crystal may be unstable against one.", "The values with spin–orbit coupling rest on a further run, with no atom moved. All the others leave it out.", "The hull is built from a list of measured and predicted phases of these elements, in the same method. Most of those were relaxed by a learned potential and then loosely by DFT, which in a few left the potential's cell as it was.", "A label such as Ba1 counts that element's sites, in the structure's order.", "The formation energy is relative to bcc Ba, diamond Ge, solid I₂ and Cl₂ molecules.", "Our list of phases has no other structure of this formula, so none was compared."], "caution": "Some of these results are doubtful; see the notes after them.", "structure": {"cell": {"a": 21.7, "b": 4.859, "c": 9.844, "beta": 106.99}, "sites": [["Ba", "4i", 0.1641, 0, 0.6064], ["Ba", "4i", 0.1769, 0, 0.054], ["Ba", "4i", 0.4879, 0, 0.2643], ["Ge", "4i", 0.3412, 0, 0.1848], ["I", "2a", 0, 0, 0], ["I", "4i", 0.3381, 0, 0.6744], ["Cl", "2c", 0, 0, 0.5]], "relaxed_in": "r²SCAN+rVV10", "before_relaxation": {"source": "a calculated one from the Alexandria database", "space_group": "C2/m", "cell": {"a": 22.073, "b": 4.892, "c": 10.104, "beta": 106.26}, "sites": [["Ba", "4i", 0.1664, 0, 0.6131], ["Ba", "4i", 0.1772, 0, 0.0549], ["Ba", "4i", 0.4847, 0, 0.26], ["Ge", "4i", 0.3391, 0, 0.1795], ["I", "2a", 0, 0, 0], ["I", "4i", 0.3396, 0, 0.6707], ["Cl", "2c", 0, 0, 0.5]]}}, "values": {"formation_energy_eV_per_atom": -1.501, "energy_above_hull_meV_per_atom": 42, "cohesive_energy_eV_per_atom": 3.76, "band_gap_eV": 0.0, "states_at_fermi_level_per_eV_per_atom": 0.13, "unenhanced_sommerfeld_coefficient_mJ_per_K2_per_mol_of_atoms": 0.3, "density_g_per_cm3": 4.64, "volume_Å3_per_atom": 41.36, "magnetic_order": "none", "formation_energy_with_spin_orbit_eV_per_atom": -1.495, "band_gap_with_spin_orbit_eV": 0.0, "states_at_fermi_level_with_spin_orbit_per_eV_per_atom": 0.13, "dimensions_of_bonding": 3, "is_polar": false, "nearest_neighbours_Å": {"Ba–Ge": 3.05, "Ba–Cl": 3.32, "Ba–I": 3.63}, "neighbours": {"Ba1": "2 Ge at 3.21 Å, 1 Cl at 3.41 Å and 3 I (1 at 3.64 and 2 at 3.67 Å)", "Ba2": "3 Ge (2 at 3.32 and 1 at 3.42 Å) and 3 I (2 at 3.70 and 1 at 3.72 Å)", "Ba3": "1 Ge at 3.05 Å, 2 Cl at 3.32 Å and 3 I (2 at 3.63 and 1 at 3.65 Å)", "Ge": "6 Ba at 3.05 to 3.42 Å [octahedron, uneven bonds, angles 81 to 99°]", "I1 and I2": "6 Ba at 3.63 to 3.72 Å [IBa₆ octahedron, angles 79 to 101°]", "Cl": "6 Ba (4 at 3.32 and 2 at 3.41 Å) [ClBa₆ octahedron, angles 86 to 94°]"}, "lowest_mixture_of_other_formulas": [{"formula": "Ba3GeI2", "space_group": "Fddd", "share_of_atoms": 0.75, "formation_energy_eV_per_atom": -1.441, "structure_is_from": "the Materials Project"}, {"formula": "BaCl2", "space_group": "Pnma", "share_of_atoms": 0.125, "formation_energy_eV_per_atom": -3.03, "structure_is_from": "the Materials Project"}, {"formula": "Ba2Ge", "space_group": "Pnma", "share_of_atoms": 0.125, "formation_energy_eV_per_atom": -0.662, "structure_is_from": "the Materials Project"}], "energy_above_that_mixture_meV_per_atom": 42}, "notes_on_the_results": {"notes": ["The states at the Fermi level are averaged over about 0.1 eV. Its bands overlap so little that this average may be what gives it most of them, so they and the Sommerfeld coefficient are only rough.", "Through its 3 I and 1 Cl, Ba1 shares edges with 5 Ba, and corners with 10 Ba (Ba–Cl/I–Ba 80 to 180°). Through its 3 I, Ba2 shares edges with 3 Ba, and corners with 9 Ba (Ba–I–Ba 79 to 180°). Through its 3 I and 2 Cl, Ba3 shares edges with 8 Ba, and corners with 9 Ba (Ba–Cl/I–Ba 79 to 180°). That count leaves out Ge.", "No moments survive from a start with parallel spins.", "Any gap is under 0.05 eV, as the valence and conduction bands touch or nearly do.", "With spin–orbit coupling any gap is at most 0.02 eV.", "Its bands, in r²SCAN+rVV10, touch or overlap only slightly, and that functional can close a real gap."], "on_the_method": {"known_error": "On compounds with a large volume per atom in our tests, it missed measured formation enthalpies by 0.06 eV per atom and volumes by 1.7% on average. Its competing phases and elements may have used any of our builds. Put on one zero, their energies agreed within 0.13 meV per atom in nine of ten, but about one magnetic run in fifty ended in another state."}}, "run_times": {"relaxation_and_ground_state": ["The learned potential PET-MAD, first guess at the structure, which DFT may not use (12 atoms): 9 s on 4 vCPUs (AMD EPYC).", "r²SCAN+rVV10 single point (12 atoms, 24 k-points, spin-polarised): 24 s on 4 vCPUs (Intel Xeon).", "r²SCAN+rVV10 single point, 2 runs (12 atoms, 80 k-points, light settings): 11 s and 28 s (spin-polarised) on 16 vCPUs (Intel Xeon).", "r²SCAN+rVV10 relaxation, 2 runs (12 atoms): 28 s (200 k-points, 2 steps) and 61 s (96 k-points, 8 steps) on 16 vCPUs (Intel Xeon).", "r²SCAN+rVV10 single point with band energies, 3 runs (12 atoms, 96 k-points): from 18 s (bands at 11 k-points) to 42 s (bands at 156 k-points) on 16 vCPUs (Intel Xeon), summing to 84 s.", "r²SCAN+rVV10 single point with density of states (12 atoms, 36 k-points, 288-point k-mesh for the density of states): 41 s on 16 vCPUs (Intel Xeon).", "r²SCAN+rVV10+SOC single point with density of states (12 atoms, 36 k-points, 288-point k-mesh for the density of states): 7.0 min on 16 vCPUs (Intel Xeon).", "r²SCAN+rVV10+SOC single point with band energies (12 atoms, 36 k-points, bands at 12 k-points): 37 s on 16 vCPUs (Intel Xeon).", "Together these used 3.2 vCPU-hours."]}}